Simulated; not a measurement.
{"material": "amorphous Ti₃₇Zr₃₇Hf₂₆ oxide", "family": "amorphous high-κ oxides", "design": {"base": "Hf", "second": "Zr", "second_percent": 37, "third": "Ti", "third_percent": 37, "fourth": null, "fourth_percent": 0, "nitrogen": 0}, "nominal_atomic_percent": {"Hf": 8.67, "O": 66.67, "Ti": 12.33, "Zr": 12.33}, "method": "One cell of this glass, which learned potentials quenched from the melt and DFT then relaxed. One cell's values scatter about the glass's. Springs kept the hot anions from pairing. So fast a quench leaves more disorder than a real glass has, and the composition may really crystallise or unmix. VASP then calculated the cells in r²SCAN+rVV10 at one k-point, without spin. A cell counts as relaxed if no force is over 0.15 eV/Å. A learned potential proposes how the ions follow a strain or a field, and directions in which it slides are pinned. That can leave one cell's modulus a fifth too high. The moduli are Voigt's averages, an upper bound. Neighbours are counted within 1.32 times the cation's usual distance to its three nearest anions, and their means are over the cations. The mean bond length averages each kind of bond's median. The formation energy is from the elements' crystals and molecules, whose runs had their own cutoff and k-meshes, with no correction. The electrons' responses are plain r²SCAN's. The spectrum is of independent electrons on a finer mesh, with the empty bands raised by HSE06's shift. Tauc's line is fitted where α is 30,000 to 200,000 per cm, and no gap is given where it ends well below the cells' lowest transitions. The index is at 633 nm, from ε∞ in a finite field, with that spectrum's dispersion.", "check_against_measurements": {"summary": "Against measurements on dense films and bulk glasses of oxides and oxynitrides, this method's mean error, and its root-mean-square error in a change, were: density 1% low and 5% (45 cases); Young's modulus 18% low and 21% (29 cases); index 1% high and 3% (34 cases); dielectric constant κ 3% low and 37% (76 cases); Tauc gap 13% low and 23% (31 cases, and 1 with no value). Over amorphous materials of all sorts, they were 1% high and 2% for 50 bond lengths, and 1% high and 13% for 53 coordination numbers. No formation energy or thermal conductivity was compared.", "properties": {"density": {"bar": "met", "least_change_taken_as_resolved": "12%"}, "Young's modulus": {"bar": "missed, with an error in a change of 21% (23% among films), against a bar of 11% and 64% for predicting no change", "least_change_taken_as_resolved": "26%"}, "refractive index": {"bar": "missed, with an error in a change of 4.1% among films, against a bar of 3.5% and 19% for predicting no change", "least_change_taken_as_resolved": "7%"}, "dielectric constant κ": {"bar": "missed, with an error in a change of 37% (45% among films), against a bar of 15% and 90% for predicting no change", "least_change_taken_as_resolved": "57%"}, "Tauc gap": {"bar": "missed, with an error in a change of 23%, against a bar of 9% and 39% for predicting no change", "least_change_taken_as_resolved": "26%"}, "mean bond length": {"bar": "missed, with an error in a change of 2.7% among films, against a bar of 2% and 22% for predicting no change", "least_change_taken_as_resolved": "4%"}, "mean coordination number": {"bar": "missed, with an error in a change of 13% (15% among films), against a bar of 10% and 69% for predicting no change", "least_change_taken_as_resolved": "17%"}}}, "known_limit": "In the comparison with measurements, five of nine films with much La or Zr had a calculated κ of 1.6 to 1.8 times the measured one, though two of LaLuO₃ had a third too little. So a rise in κ that comes from adding either may not be real.", "atoms_in_the_cell": {"Hf": 9, "O": 66, "Ti": 12, "Zr": 12}, "density_g_per_cm3": 6.046, "youngs_modulus_gpa": 121.64, "mean_coordination": 6.182, "mean_bond_length_angstrom": 2.061, "formation_energy_ev_per_atom": -3.554, "static_dielectric_constant": 22.617, "refractive_index": 2.221, "tauc_gap_ev": 4.436, "bulk_modulus_gpa": 122.659, "shear_modulus_gpa": 45.568, "electronic_dielectric_constant": 4.73, "hse06_gap_between_levels_at_gamma_ev": 4.399, "failures": [], "structure_from_the_learned_potential": {"cubic_cell_side_angstrom": 10.604, "positions_angstrom": {"Hf": [[1.952, 5.48, 5.79], [7.606, 8.678, 10.139], [8.416, 1.274, 0.04], [0.776, 2.291, 5.111], [1.246, 6.091, 9.344], [5.045, 0.112, 0.583], [2.229, 5.393, 1.997], [4.132, 4.458, 8.719], [9.923, 7.473, 1.528]], "O": [[2.673, 8.017, 0.085], [5.613, 8.692, 0.327], [0.675, 9.16, 1.204], [9.481, 7.827, 10.195], [7.79, 7.678, 1.494], [3.478, 9.066, 7.495], [0.449, 4.059, 9.772], [5.701, 10.375, 2.57], [7.451, 7.128, 8.839], [2.452, 3.485, 5.416], [8.388, 4.605, 10.306], [6.229, 4.716, 8.961], [2.314, 5.239, 7.834], [8.26, 5.529, 4.546], [9.341, 2.591, 1.123], [5.909, 5.723, 0.83], [5.06, 1.118, 7.4], [6.602, 10.493, 9.572], [4.546, 6.686, 8.723], [0.94, 3.797, 1.978], [7.278, 2.294, 9.12], [8.132, 4.765, 6.963], [8.785, 9.579, 8.545], [1.846, 9.359, 3.843], [3.05, 2.673, 8.178], [10.257, 0.388, 5.221], [6.468, 1.717, 0.798], [0.407, 2.137, 7.097], [8.327, 10.089, 0.947], [0.15, 4.428, 5.678], [0.468, 6.888, 5.494], [3.461, 6.911, 6.058], [2.745, 0.79, 6.015], [1.498, 0.188, 8.44], [9.182, 5.541, 2.038], [6.622, 7.696, 3.741], [4.723, 1.626, 4.386], [7.709, 9.837, 4.885], [5.922, 6.723, 6.004], [0.062, 9.125, 6.85], [1.764, 1.502, 0.27], [10.007, 6.079, 8.141], [9.585, 2.622, 4.345], [4.165, 1.522, 1.901], [3.014, 5.406, 10.43], [7.838, 1.001, 3.103], [3.691, 7.106, 2.183], [3.431, 3.847, 2.126], [5.66, 5.238, 3.86], [0.966, 8.065, 8.891], [6.949, 2.745, 4.84], [4.712, 3.32, 10.283], [3.714, 10.595, 9.675], [6.15, 8.979, 7.067], [3.244, 9.907, 1.652], [4.942, 4.135, 6.744], [6.857, 3.8, 2.015], [2.793, 5.673, 3.991], [9.945, 1.259, 9.331], [0.588, 6.029, 0.643], [9.474, 8.591, 3.304], [1.031, 7.085, 2.759], [8.717, 7.581, 6.346], [8.135, 1.073, 6.783], [4.365, 8.963, 4.454], [1.932, 1.538, 3.452]], "Ti": [[4.713, 7.706, 7.23], [9.479, 5.716, 5.903], [6.38, 3.733, 0.079], [10.002, 4.24, 0.88], [7.941, 5.408, 8.748], [9.817, 7.992, 8.185], [2.411, 2.377, 1.874], [7.14, 8.271, 5.708], [3.293, 0.161, 7.732], [6.755, 0.928, 8.054], [2.128, 8.447, 2.17], [8.428, 1.383, 4.809]], "Zr": [[10.008, 0.341, 7.417], [6.626, 4.629, 5.557], [7.188, 5.85, 2.503], [1.846, 9.804, 10.231], [3.64, 0.025, 3.647], [0.162, 8.822, 4.814], [7.517, 9.416, 2.862], [4.011, 2.445, 6.063], [4.476, 6.96, 4.235], [1.188, 2.36, 9.059], [4.494, 7.029, 0.193], [6.106, 2.101, 2.864]]}}, "structure_relaxed_by_dft": {"cubic_cell_side_angstrom": 10.596, "positions_angstrom": {"Hf": [[1.947, 5.473, 5.792], [7.543, 8.66, 10.135], [8.381, 1.263, 10.57], [0.801, 2.291, 5.099], [1.196, 6.042, 9.323], [5.049, 0.135, 0.579], [2.198, 5.406, 1.995], [4.128, 4.441, 8.71], [9.916, 7.493, 1.5]], "O": [[2.687, 8.112, 0.112], [5.584, 8.674, 0.397], [0.655, 9.17, 1.189], [9.447, 7.861, 10.159], [7.786, 7.668, 1.486], [3.495, 9.021, 7.524], [0.409, 4.045, 9.763], [5.697, 10.4, 2.568], [7.371, 7.075, 8.872], [2.467, 3.486, 5.427], [8.33, 4.557, 10.317], [6.221, 4.642, 8.955], [2.299, 5.203, 7.84], [8.257, 5.539, 4.538], [9.32, 2.558, 1.098], [5.892, 5.734, 0.848], [5.084, 1.046, 7.354], [6.527, 10.427, 9.601], [4.546, 6.648, 8.723], [0.939, 3.79, 1.947], [7.375, 2.072, 8.918], [8.115, 4.76, 6.954], [8.688, 9.606, 8.51], [1.853, 9.359, 3.833], [3.088, 2.658, 8.178], [10.317, 0.398, 5.193], [6.474, 1.777, 0.758], [0.416, 2.15, 7.097], [8.286, 10.081, 0.925], [0.148, 4.421, 5.687], [0.454, 6.886, 5.499], [3.476, 6.871, 6.083], [2.763, 0.776, 6.003], [1.532, 0.195, 8.405], [9.178, 5.539, 2.037], [6.616, 7.695, 3.741], [4.729, 1.64, 4.376], [7.745, 9.805, 4.862], [5.93, 6.727, 6.017], [0.029, 9.121, 6.845], [1.783, 1.505, 0.264], [9.959, 6.076, 8.148], [9.612, 2.634, 4.309], [4.185, 1.569, 1.882], [2.971, 5.441, 10.441], [7.858, 0.995, 3.081], [3.675, 7.114, 2.187], [3.421, 3.88, 2.185], [5.639, 5.252, 3.879], [0.952, 8.016, 8.874], [6.963, 2.749, 4.825], [4.657, 3.391, 10.345], [3.716, 0.013, 9.669], [6.172, 9.007, 7.066], [3.237, 9.957, 1.683], [4.942, 4.132, 6.743], [6.856, 3.836, 2.074], [2.754, 5.701, 3.991], [10.02, 1.191, 9.354], [0.559, 6.038, 0.63], [9.476, 8.593, 3.275], [1.026, 7.109, 2.734], [8.687, 7.558, 6.373], [8.173, 1.014, 6.683], [4.383, 8.959, 4.496], [1.954, 1.554, 3.453]], "Ti": [[4.731, 7.682, 7.239], [9.474, 5.711, 5.905], [6.306, 3.876, 0.185], [9.971, 4.206, 0.9], [7.92, 5.375, 8.748], [9.806, 7.995, 8.194], [2.45, 2.389, 1.881], [7.146, 8.266, 5.699], [3.326, 0.136, 7.725], [6.787, 0.689, 7.956], [2.134, 8.467, 2.136], [8.467, 1.377, 4.77]], "Zr": [[10.002, 0.351, 7.407], [6.612, 4.613, 5.558], [7.209, 5.875, 2.555], [1.824, 9.911, 10.249], [3.651, 0.026, 3.667], [0.17, 8.836, 4.793], [7.51, 9.412, 2.841], [4.032, 2.428, 6.075], [4.455, 6.959, 4.241], [1.195, 2.371, 9.03], [4.438, 7.046, 0.193], [6.123, 2.09, 2.866]]}}, "run_times": ["melt and quench on the learned potential PET-MAD-S 1.6 (with VASP's single points, to correct its pressure), 6 runs (96 to 102 atoms): 4,470 to 4,987 s each on 4 vCPUs (AMD EPYC).", "r²SCAN+rVV10 relaxation in VASP, 6 runs (96 to 102 atoms): 293 to 5,064 s each on 16 vCPUs (AMD EPYC, Intel Xeon).", "r²SCAN response to a field in VASP, 4 runs (96 to 102 atoms): 1,057 to 1,880 s each on 16 vCPUs (AMD EPYC, Intel Xeon).", "r²SCAN+rVV10 force constants in VASP, 4 runs (96 to 102 atoms): 308 to 1,170 s each on 16 vCPUs (AMD EPYC).", "r²SCAN+rVV10 elastic constants in VASP, with no result: 1,008 s on 16 vCPUs (Intel Xeon).", "HSE06 levels in VASP, 4 runs (96 to 102 atoms): 113 to 326 s each on 16 vCPUs (AMD EPYC, Intel Xeon).", "r²SCAN optical spectrum in VASP, 4 runs (96 to 102 atoms): 573 to 893 s each on 16 vCPUs (AMD EPYC).", "r²SCAN+rVV10 elastic constants in VASP, 5 runs (96 to 102 atoms): 492 to 1,555 s each on 16 vCPUs (AMD EPYC)."]}